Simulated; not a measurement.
{"conductor": "Os (hcp)", "boundary": "(21-33) twin boundary", "disorientation_deg": 67, "series": ["The resistance of grain boundaries in Os (hcp): twins by 180° about the boundary's normal", "The resistance of the (21-33) twin boundary in hcp conductors"], "method": "Landauer transmission at zero bias between two semi-infinite perfect crystals, from plane-wave PAW DFT in our DFT code, in r²SCAN, PBEsol, LAK (the meta-GGA of Lebeda, Aschebrock and Kümmel) and PBEsol+SOC (with spin–orbit coupling), all on one structure. The junction's potential comes from a slab of 128 atoms, with about 15 Å or more of each crystal, k-points that span 38 Å or more, a Gaussian smearing of 0.1 eV and no search for lower electronic states. Each crystal's potential comes from a bulk run of its own. The plane waves fade out smoothly around 540 eV in r²SCAN, 330 eV in PBEsol, 570 eV in LAK and 330 eV in PBEsol+SOC. The conductance per area, G, is averaged over the electrons' energies at 300 K, with the atoms at rest, and is summed over 415 inequivalent k-points in r²SCAN, which the program refined. With G₁ and G₂ the perfect crystals' ballistic conductances, the specific resistance is 1/G − (1/G₁ + 1/G₂)/2, a formula that takes the arriving electrons' directions to be randomised. 1 fΩ m² is 10⁻¹⁵ Ω m². In r²SCAN, PBEsol, LAK and PBEsol+SOC we left out the program's second self-consistent run, at 300 K and on refined k-points.", "structure_found_by": "The clean boundary is flat, ordered and at 0 K. 508 trials on interatomic potentials, ranked by the learned potential PET-MAD, proposed its forms. r²SCAN relaxed the best in a periodic bicrystal, whose boundaries are about 12 Å apart, and this is the lowest that ended soundly, or the simplest that ties with it. It was then set between two perfect crystals at r²SCAN's lattice, which were held at the offset of that bicrystal's grains, and r²SCAN relaxed the 19 Å between them again, in a slab with about 7 Å or more of each.", "tests": "On 15 ordered grain boundaries in 11 conductors, 25 Å of each crystal in the slab changed the resistance by at most 0.5%. Relaxing a region about 10 Å thicker around each of those boundaries changed its resistance by at most 2%. As a second code, SIESTA with TBtrans repeated 200 of our smaller ordered boundaries in PBEsol, on the same structures and by the same formula. Of those, 95 had a guest, and 183 were drawn at random. It gave no result on 2 more. Our DFT code's whole resistance differed from SIESTA's by a median 1.3%, and by at most 20%.", "lab_check": "This method missed its lab check. As a share of what measured polycrystals show for each boundary crossed, which is itself uncertain by up to twofold, the median resistance of clean coincidence boundaries was about 90% in Al, 20% in Cu and 20% in Ni. Against less certain measurements it was about 50% in Au and 80% in Mo. Aluminium's coherent twin resisted 9 times as much as in its one measurement, in each of two programs. Earlier studies by this method missed too, as real boundaries in bulk metals resisted more than the calculated ones.", "results": {"r²SCAN": {"specific_resistance_fOhm_m2": 0.907, "conductance_per_fOhm_m2": 0.6123, "perfect_crystal's_ballistic_conductance_per_fOhm_m2": 1.38, "percent_of_channels_reflected": 55.5, "program's_estimate_of_the_k_sum's_error_in_the_conductance_percent": 0.7}, "PBEsol": {"specific_resistance_fOhm_m2": 0.893, "conductance_per_fOhm_m2": 0.6191, "perfect_crystal's_ballistic_conductance_per_fOhm_m2": 1.38, "percent_of_channels_reflected": 55.3, "program's_estimate_of_the_k_sum's_error_in_the_conductance_percent": 0.7}, "LAK": {"specific_resistance_fOhm_m2": 0.966, "conductance_per_fOhm_m2": 0.5831, "perfect_crystal's_ballistic_conductance_per_fOhm_m2": 1.33, "percent_of_channels_reflected": 56.3, "program's_estimate_of_the_k_sum's_error_in_the_conductance_percent": 0.7}, "PBEsol+SOC": {"specific_resistance_fOhm_m2": 0.931, "conductance_per_fOhm_m2": 0.5913, "perfect_crystal's_ballistic_conductance_per_fOhm_m2": 1.32, "percent_of_channels_reflected": 55.1, "program's_estimate_of_the_k_sum's_error_in_the_conductance_percent": 0.8}}, "range_across_methods_as_percent_of_their_mean": 7.9, "resistivity_that_one_such_boundary_across_a_line_every_10_nm_would_add_uOhm_cm": {"r²SCAN": 9.07, "PBEsol": 8.93, "LAK": 9.66, "PBEsol+SOC": 9.31}, "copper_calculated_likewise": {"boundary": "Σ5 (210)[001] symmetric tilt boundary", "specific_resistance_fOhm_m2": {"r²SCAN": 0.142, "PBEsol": 0.14, "LAK": 0.146}, "this_boundary's_over_that": {"r²SCAN": 6.4, "PBEsol": 6.4, "LAK": 6.6}}, "the_boundary": {"about": "In r²SCAN, for the clean boundary in the periodic bicrystal. A bond joins atoms within 3.28 Å. An atom is disturbed if its neighbours lie, as a root mean square, over a tenth of the shortest bond from their places in either grain.", "lattice_constants_A": [2.738, 2.738, 4.318], "energy_J_m2": 2.401, "excess_volume_A3_per_A2": 0.29, "repeat's_area_A2": 36.8, "the_boundary's_plane_is": "no mirror or glide plane", "disturbed_atoms_per_nm2": 32.6, "net_bonds_missing_per_nm2": 21.7, "shortest_distances_A": {"bicrystal": {"Os–Os": 2.48}, "bulk": {"Os–Os": 2.68}}}, "its_electrons": {"method": "r²SCAN", "percent_reflected_at_0.15_eV_below_the_Fermi_level_at_it_and_0.15_eV_above": [56, 56, 55], "least_and_most_Bader_charge_e": {"between_the_crystals": {"Os": [-0.04, 0.02]}, "in_the_lower_crystal": {"Os": 0.0}}}, "structure": {"repeat_in_the_plane_A": [[5.1125, 0.0, 0.0], [0.7332, 7.2069, 0.0]], "lower_crystal": {"fills_the_heights_below_A": 2.998, "vectors_A": [[-5.1125, 0.0, 0.0], [-0.7332, -7.2069, 0.0], [0.7332, 2.5259, 0.7608]], "atoms_A": [["Os", -0.579, 4.764, 7.246], ["Os", 1.244, 3.018, 6.358]]}, "atoms_between_A": [["Os", 4.162, 0.121, 3.321], ["Os", 2.337, 6.548, 3.451], ["Os", 4.89, 2.648, 4.07], ["Os", 2.333, 1.865, 4.201], ["Os", 5.627, 5.18, 4.846], ["Os", 3.073, 4.393, 4.965], ["Os", 0.521, 0.494, 5.609], ["Os", 3.807, 6.927, 5.744], ["Os", 1.229, 3.017, 6.337], ["Os", 3.788, 2.226, 6.463], ["Os", 1.979, 5.556, 7.123], ["Os", 4.537, 4.769, 7.244], ["Os", 2.005, 0.859, 7.941], ["Os", 4.561, 0.092, 8.058], ["Os", 2.705, 3.391, 8.549], ["Os", 5.239, 2.593, 8.723], ["Os", 3.464, 5.938, 9.451], ["Os", 0.908, 5.139, 9.526], ["Os", 3.453, 1.209, 10.27], ["Os", 0.894, 0.41, 10.463], ["Os", 4.154, 3.777, 10.786], ["Os", 1.608, 2.941, 10.83], ["Os", 4.917, 6.207, 11.769], ["Os", 2.327, 5.43, 11.802], ["Os", 3.176, 2.733, 12.86], ["Os", 0.579, 3.621, 12.98], ["Os", 2.436, 0.241, 13.383], ["Os", 4.974, 0.999, 13.534], ["Os", 2.431, 4.899, 14.324], ["Os", 4.969, 5.734, 14.383], ["Os", 1.668, 2.379, 15.036], ["Os", 4.233, 3.19, 15.198], ["Os", 1.696, 7.079, 15.701], ["Os", 3.52, 0.658, 15.86], ["Os", 0.962, 4.565, 16.548], ["Os", 3.527, 5.35, 16.677], ["Os", 0.213, 2.029, 17.306], ["Os", 2.765, 2.811, 17.441], ["Os", 5.346, 6.723, 18.053], ["Os", 2.05, 0.29, 18.168], ["Os", 4.601, 4.185, 18.825], ["Os", 2.045, 4.971, 18.947], ["Os", 3.87, 1.661, 19.581], ["Os", 1.313, 2.446, 19.71], ["Os", 3.872, 6.345, 20.332], ["Os", 1.318, 7.126, 20.463], ["Os", 3.136, 3.819, 21.101], ["Os", 0.58, 4.597, 21.229]], "upper_crystal": {"fills_the_heights_above_A": 21.547, "vectors_A": [[5.1125, 0.0, 0.0], [0.7332, 7.2069, 0.0], [-0.7332, -2.5259, 0.7608]], "atoms_A": [["Os", 6.425, 2.443, 19.708], ["Os", 4.602, 4.189, 18.821]]}}, "run_times": ["r²SCAN relaxation between two leads, in our DFT code (84 atoms): 20 s on one H100.", "r²SCAN transmission in our DFT code (128 atoms): 105 s on one H100.", "PBEsol transmission in our DFT code (128 atoms): 100 s on one H100.", "LAK transmission in our DFT code (128 atoms): 120 s on one H100.", "PBEsol+SOC transmission in our DFT code (128 atoms): 548 s on one H100."]}